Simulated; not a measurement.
{"title": "The resistivity that dilute In adds to W", "method": "Plane-wave PAW DFT in our DFT code, at 570 eV with a Fermi–Dirac smearing of 0.1 eV. In a small cell of 64 sites, r²SCAN relaxed each defect from one or more shaken starts with no symmetry, and the lowest end was searched for lower electronic and magnetic states in each functional but LAK, which is run without spin, and only where r²SCAN finds no moment. A moment that gains under 0.01 eV is dropped. That form, and up to two within 0.2 eV of it, were then relaxed with their symmetry held in a large cell of 216 sites at the crystal's own lattice, which chose between them. The resistivity is that of a lone defect in the infinite metal, to all orders in the large cell's self-consistent potential (on 4×4×4 k-points), and is averaged over its equivalent sites and orientations. One at.% is one defect for each 100 of the crystal's atoms. PBEsol, RPBE and LAK take the same structure, scaled to their own volume of the crystal. It's the cold, dilute limit, with no phonons, clusters or Kondo effect, and with no spin–orbit coupling unless that is named.", "our tests": "In our r²SCAN tests on about ten symmetric defects in six good metals, a denser mesh or a smearing of 0.04 eV changed the resistivity by at most 2%, and a cell of half the size by at most 4% (or 5% for one very weak scatterer). On 28 impurities' places, about twice as many fresh starts of the same kinds found nothing lower by more than about 0.01 eV, but other kinds of start often did. The functionals' spread is no bound on the error. Where H, B, C, N, O, F, P, S, Cl or Ar stands for a host atom, it was also searched from farther off that site. That found a lower form or pair at about one site in five, as their records say. Other guests had that search only in a few roomy hosts. About 600 of the searched sites also had a wider search in VASP, which led to a still lower form or pair at about 4% of them, so some of the rest probably have one too.", "lab check": "This method passed its lab check on elemental metals. The main method differed from the measured residual resistivities of 67 solutes and vacancies, in 12 elemental metals, by 30% on average, where our limit for passing is 35%. The 6 vacancies were off by a factor of 1.6 on average (5 too high), and the 12 solutes in cobalt by a factor of 1.6 on average (11 too low). The worst was a magnetic solute, too low by a factor of 4.9 in r²SCAN, but within a quarter in three other functionals. The main method differed from 6 less certain values, among them Ru's only two, by a factor of 2.3 on average. We found no measurement for Rh, Ir or a compound.", "host": {"formula": "W", "structure": "bcc", "space group": "Im-3m (229)", "a, b and c in r²SCAN, Å": [3.169, 3.169, 3.169]}, "defects": [{"defect": "In on the W site", "the added resistivity in the dilute limit, in µΩ·cm per at.%, as a mean over directions": {"r²SCAN": 9.69, "PBEsol": 8.03, "RPBE": 8.92, "LAK": 14.3}, "the methods' range, as % of their mean": 61, "that resistivity from the small cell, in r²SCAN": {"relaxed": 9.52, "with the host's atoms left on their sites": 9.52, "relaxed, with spin–orbit coupling": 13.5}, "the relaxed defect, in r²SCAN": {"nearest atoms' distances from it, Å (and those of their sites in the perfect crystal)": ["8 W at 2.81 (2.74)", "6 W at 3.15 (3.17)"], "largest move of a host atom, Å": 0.07, "swelling of the crystal at a fixed number of sites, Å³, from the stress": 3.5, "Bader charge, e": 0.11}, "search": {"starts": 1}, "doubts": ["Some of these results are doubtful; see the notes after them."], "notes_on_the_results": {"doubts": ["Spin–orbit coupling, which these values lack, raises the small cell's by 42%."]}}], "series": ["The resistivity of In in place of an atom in conductors for wiring", "The resistivity of foreign atoms on the W site of W"], "structures, in r²SCAN": {"crystal": {"primitive vectors, Å": [[-1.5845, 1.5845, 1.5845], [1.5845, -1.5845, 1.5845], [1.5845, 1.5845, -1.5845]], "atoms, Å": ["W 0 0 0"], "supercell, in primitive vectors": [[6, 0, 0], [0, 6, 0], [0, 0, 6]]}, "In on the W site": {"place in the crystal, Å": [0.0, 0.0, 0.0], "nearest atoms, from there": ["In 0 0 0", "W 1.623 1.623 -1.623", "W -1.623 -1.623 1.623", "W 1.623 -1.623 1.623", "W -1.623 1.623 -1.623", "W -1.623 1.623 1.623", "W 1.623 1.623 1.623", "W 1.623 -1.623 -1.623", "W -1.623 -1.623 -1.623", "W 3.149 0 0", "W -3.149 0 0", "W 0 3.149 0", "W 0 0 3.149", "W 0 -3.149 0", "W 0 0 -3.149", "W 0 -3.178 3.178", "W 0 3.178 -3.178", "W -3.178 0 3.178", "W 3.178 3.178 0", "W 3.178 0 3.178", "W -3.178 3.178 0", "W 0 3.178 3.178", "W 0 -3.178 -3.178", "W 3.178 0 -3.178", "W 3.178 -3.178 0", "W -3.178 0 -3.178", "W -3.178 -3.178 0"]}}, "run_times": ["r²SCAN relaxation of the perfect crystal in our DFT code (1 atoms): 5 s on 8 vCPUs (AMD EPYC).", "r²SCAN relaxations from several starts, without symmetry, in our DFT code (64 atoms): 583 s on 16 vCPUs (AMD EPYC 9R45).", "r²SCAN search for lower electronic states in our DFT code (64 atoms): 1,420 s on 16 vCPUs (Intel Xeon).", "PBEsol stresses of the perfect crystal, for its volume, in our DFT code (1 atoms): 7 s on 8 vCPUs (AMD EPYC).", "PBEsol search for lower electronic states in our DFT code (64 atoms): 312 s on 16 vCPUs (AMD EPYC 9755).", "RPBE stresses of the perfect crystal, for its volume, in our DFT code (1 atoms): 7 s on 8 vCPUs (AMD EPYC).", "RPBE search for lower electronic states in our DFT code (64 atoms): 317 s on 16 vCPUs (Intel Xeon 6975P-C).", "r²SCAN relaxation in our DFT code (216 atoms): 252 s on 16 vCPUs (Intel Xeon 6975P-C).", "r²SCAN residual resistivity in our DFT code, 3 runs (64 to 216 atoms): 62 to 807 s each on 16 vCPUs (Intel Xeon 6975P-C, Intel Xeon Platinum 8488C).", "PBEsol residual resistivity in our DFT code (216 atoms): 256 s on 16 vCPUs (AMD EPYC 9R45).", "RPBE residual resistivity in our DFT code (216 atoms): 802 s on 16 vCPUs (AMD EPYC 9755).", "LAK stresses of the perfect crystal, for its volume, in our DFT code (1 atoms): 7 s on 8 vCPUs (AMD EPYC).", "LAK residual resistivity in our DFT code, in which at least one calculation stopped for want of memory: 150 s on 16 vCPUs (AMD EPYC).", "LAK residual resistivity in our DFT code (216 atoms): 26 s on one H100.", "r²SCAN+SOC residual resistivity in our DFT code (64 atoms): 239 s on 16 vCPUs (AMD EPYC 9R45).", "r²SCAN single point on the perfect supercell in our DFT code, 2 runs (64 to 216 atoms): 17 to 57 s each on 16 vCPUs (AMD EPYC).", "PBEsol single point on the perfect supercell in our DFT code (216 atoms): 54 s on 16 vCPUs (AMD EPYC).", "RPBE single point on the perfect supercell in our DFT code (216 atoms): 72 s on 16 vCPUs (AMD EPYC).", "r²SCAN stresses of the perfect crystal, for its volume, in our DFT code (1 atoms): 6 s on 8 vCPUs (AMD EPYC)."]}